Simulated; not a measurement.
{"formula": "Ag2F5", "space_group": "P-1", "property": "Bader charges", "method": {"name": "r²SCAN, with Bader's analysis of the density", "program": "our DFT code", "known_error": "In our tests on over 100 crystals, our DFT code's and VASP's mean charges of an element differed by 0.01 e in the median, and by about 0.3 e at most, in perchlorates, where our DFT code's match a calculation with all the electrons."}, "notes": ["Sites are numbered by element in the order of the structure's list, and are given only where an element's atoms differ by 0.05 e or more.", "A Bader charge is not an oxidation state: in a salt it's usually smaller, and in an alloy it also counts how the atoms share the space.", "Our own script averages the atoms' charges, and gives any maximum of the density on a bond between two like atoms of a non-metal or metalloid to those atoms.", "The remaining notes are on the crystal's structure and ground state.", "r²SCAN can choose the wrong magnetic order, or give one to a crystal that really has none."], "caution": "The crystal's structure or ground state is in some doubt; see the notes after the results.", "values": {"mean_charges_e": {"Ag": 1.44, "F": -0.58}, "charges_of_unlike_sites_e": {"Ag1": 1.5, "Ag2": 1.34, "Ag3": 1.36, "Ag4": 1.52, "Ag5": 1.53, "Ag6": 1.38}, "mean_basin_volumes_Å3": {"Ag": 14.6, "F": 13.7}}, "structure": {"cell": {"a": 4.923, "b": 7.373, "c": 11.178, "alpha": 88.72, "beta": 90.75, "gamma": 105.72}, "sites": [["Ag", "1a", 0, 0, 0], ["Ag", "1b", 0, 0, 0.5], ["Ag", "1c", 0, 0.5, 0], ["Ag", "1g", 0, 0.5, 0.5], ["Ag", "2i", 0.455, 0.2876, 0.2672], ["Ag", "2i", 0.4561, 0.7786, 0.2517], ["F", "2i", 0.0151, 0.6594, 0.6355], ["F", "2i", 0.069, 0.7766, 0.9234], ["F", "2i", 0.1164, 0.6256, 0.1599], ["F", "2i", 0.1639, 0.7304, 0.4079], ["F", "2i", 0.2103, 0.0551, 0.6595], ["F", "2i", 0.3092, 0.1677, 0.9133], ["F", "2i", 0.3439, 0.0497, 0.1845], ["F", "2i", 0.3878, 0.1457, 0.4191], ["F", "2i", 0.4414, 0.4749, 0.6483], ["F", "2i", 0.47, 0.5724, 0.8803]], "relaxed_in": "r²SCAN", "starting_structure": "a measured one from the Crystallography Open Database"}, "ground_state": {"method": "r²SCAN", "program": "our DFT code", "energy_above_hull_meV_per_atom": 0, "magnetic_order": "ferrimagnetic"}, "notes_on_the_results": {"notes": ["The remaining notes are on the crystal's structure and ground state.", "Its opposed Ag moments are equal, as in an antiferromagnet, and it counts as ferrimagnetic only because no symmetry relates their sites.", "Against the structure on which the magnetic orders were first compared, the lowest one's relaxation strains the crystal by up to 1.1% and shifts atoms by up to 0.15 Å.", "Without a U, the gap in r²SCAN of a compound with moments on an open d shell can be several times too narrow."]}, "run_times": {"this_property": ["Our DFT code, r²SCAN single point with Bader charges (28 atoms, 240 k-points, spin-polarised): 2.9 min on 16 vCPUs (AMD EPYC)."]}}